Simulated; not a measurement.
{"material": "amorphous Si₅₃Mg₃₉B₈ oxynitride with 15% N", "nominal_atomic_percent": {"B": 3.25, "Mg": 15.85, "N": 8.9, "O": 50.45, "Si": 21.54}, "how_its_cells_were_made": "The learned potential PET-MAD-S 1.6 cooled 6 melts of about 100 atoms (starting temperature 3800 to 4400 K) at 100 to 120 K/ps, with its pressure corrected to DFT's, to 45% of their starting temperature, and then to 300 K in a few ps. VASP, in r²SCAN+rVV10 without spin, then relaxed each glass's atoms and volume at 0 K. Springs kept the hot anions from pairing. So fast a quench leaves more disorder than a real glass has, and the composition may really crystallise or unmix.", "cell": "Number 2 of 6. One cell's values scatter about the glass's.", "atoms_in_the_cell": {"B": 3, "Mg": 16, "N": 9, "O": 51, "Si": 22}, "structure": {"method": "A learned potential's quench, last relaxed in r²SCAN+rVV10 by our DFT code.", "cubic_cell_side_angstrom": 10.549, "positions_angstrom": {"B": [[1.76, 2.13, 1.66], [9.9, 5.66, 7.57], [4.56, 9.6, 4.59]], "Mg": [[4.67, 7.06, 8.78], [2.24, 8.98, 7.95], [7.87, 0.34, 3.18], [3.09, 6.67, 6.25], [9.12, 1.26, 0.33], [7.57, 0.14, 6.75], [4.5, 1.36, 6.85], [0.54, 7.53, 4.06], [6.7, 9.63, 9.38], [8.41, 5.84, 5.59], [2.24, 2.33, 4.31], [0.76, 8.95, 0.13], [3.06, 9.72, 2.48], [9.73, 2.71, 7.51], [8.74, 8.11, 8.45], [5.36, 4.45, 6.43]], "N": [[7.82, 8.86, 2.56], [6.17, 1.36, 2.6], [10.07, 4.58, 6.61], [7.09, 0.79, 10.54], [6.58, 7.49, 4.96], [2.97, 0.04, 9.11], [5.74, 2.07, 5.3], [0.32, 0.47, 9.98], [0.99, 6.03, 2.68]], "O": [[8.03, 9.85, 4.96], [1.87, 9.38, 6.1], [0.59, 0.83, 4.63], [8.89, 6.52, 7.4], [1.51, 6.78, 0.07], [1.04, 9.23, 3.13], [10.29, 4.97, 0.56], [1.8, 0.94, 2.4], [2.62, 1.4, 6.02], [0.27, 5.84, 8.59], [5.97, 0.79, 8.11], [3.82, 2.67, 3.38], [2.68, 4.74, 9.34], [4.44, 5.79, 5.08], [9.49, 4.43, 3.28], [2.6, 9.01, 0.71], [1.77, 2.45, 8.49], [2.23, 2.14, 0.41], [4.6, 7.69, 6.94], [5.8, 5.56, 8.27], [6.98, 8.71, 7.5], [4.13, 0.14, 3.92], [8.71, 10.25, 8.35], [4.21, 8.35, 4.04], [1.29, 6.47, 5.56], [8.58, 3.14, 1.21], [8.24, 1.97, 6.51], [1.11, 3.17, 2.26], [2.65, 7.08, 8.3], [9.18, 7.37, 4.52], [5.31, 6.46, 2.6], [5.3, 9.76, 5.73], [7.19, 4.31, 5.68], [7.93, 8.35, 10.26], [9.7, 0.61, 2.3], [9.97, 7.69, 1.09], [1.19, 4.0, 4.56], [4.26, 3.2, 7.66], [7.75, 6.39, 1.53], [0.28, 8.8, 8.62], [8.12, 5.1, 9.76], [4.88, 8.72, 9.71], [6.84, 4.36, 2.72], [9.56, 2.88, 9.47], [5.01, 2.09, 10.48], [4.54, 10.42, 1.08], [2.31, 4.55, 6.83], [8.15, 2.42, 3.96], [0.29, 0.67, 7.21], [6.73, 3.22, 8.93], [5.79, 5.11, 0.31]], "Si": [[7.97, 8.4, 4.18], [1.4, 0.35, 6.01], [5.94, 8.32, 6.36], [5.73, 1.06, 1.05], [6.22, 1.76, 9.39], [5.15, 6.9, 4.15], [8.26, 7.93, 1.24], [6.38, 5.58, 1.76], [1.74, 6.06, 9.18], [6.55, 4.75, 9.43], [0.39, 6.33, 1.18], [5.04, 1.74, 3.78], [10.29, 10.35, 8.53], [0.57, 4.48, 3.08], [8.23, 3.54, 2.78], [2.81, 3.64, 8.13], [1.85, 1.23, 9.64], [7.31, 2.71, 5.4], [9.15, 4.06, 10.45], [0.46, 0.18, 3.11], [3.75, 9.7, 10.35], [1.0, 4.92, 5.91]]}}, "density": {"method": "The volume that VASP's r²SCAN+rVV10 gave after the learned potential's quench.", "known_error": "It was 4% from the measured density (root mean square) in 45 oxide glasses and dense films.", "g_per_cm3": 2.8}, "thermal_conductivity": {"method": "Calculated by the harmonic theory of Allen and Feldman, in r²SCAN+rVV10 without spin, by our plane-wave PAW DFT code. That relaxed the cell's atoms again at its volume, to 0.003 eV/Å, and found its force constants by perturbation theory, at 500 eV and Γ. They were interpolated to 4×4×4 wavevectors, with the long-ranged forces of the Born charges. A mode's diffusivity sums its couplings to the others by the heat flux, and we gave that sum's delta function a Gaussian's standard deviation of 1.5 meV, which is four spacings of the lower half of the modes. The modes have Bose–Einstein statistics, and the structure is frozen at every temperature. Anharmonicity, the long free paths of sound waves, any electrons' heat and a film's interfaces are left out.", "known_error": "It usually reads low, and it failed its check on films. For about 55 bulk oxide glasses at room temperature, it gave a median 0.8 of the measured value, and 0.65 to 1.1 for eight in ten. About a quarter of those were measured as diffusivities, which we multiplied by our own heat capacities. For 19 oxide and nitride films the median was 0.8 too, but that range was 0.5 to 1.6, and it predicted the changes between one laboratory's films no better than assuming none. In–Zn and In–Ga–Zn oxides read 0.45 to 0.75, and no oxide of Hf or Zr could be checked. Other temperatures are nearly unchecked, and the cold values can be much lower still, as Si₃N₄'s was at 100 K.", "at_300_k_w_per_m_k": 1.05, "along_x_y_and_z_at_300_k_w_per_m_k": [0.94, 1.02, 1.19], "by_temperature_w_per_m_k": {"100 K": 0.487, "150 K": 0.711, "200 K": 0.865, "250 K": 0.973, "300 K": 1.05, "400 K": 1.15, "500 K": 1.21, "600 K": 1.25}}, "dielectric_response": {"method": "Perturbation theory in r²SCAN+rVV10 by our DFT code, on a shifted 2×2×2 mesh, with the ions' part from the harmonic modes at Γ. One soft mode can dominate that part in a cell.", "known_error": "These weren't themselves checked against measurements. In 356 oxide cells both constants were a median 2% above those of a method in VASP, whose static constant erred by about 25% against measured oxides. That one was 1.6 to 1.8 times too high for five of nine films with much La or Zr, and only 0.4 to 0.6 of the four highest measured constants, those of Nb₂O₅, SrTa₂O₆, LaLuO₃ and a bismuth borate.", "electronic_dielectric_constant": 2.75, "static_dielectric_constant": 7.41, "mean_born_charges_e": {"B": 2.19, "Mg": 2.08, "N": -2.01, "O": -1.75, "Si": 3.06}}, "run_times": ["r²SCAN+rVV10 relaxation, perturbation theory with a field and Allen–Feldman sums in our DFT code (101 atoms): 408 s on 16 vCPUs (AMD EPYC)."]}